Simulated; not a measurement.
{"formula": "Zr3N4", "space_group": "I-43d", "property": "relaxed structure and ground state", "method": {"name": "vdW-DF3-opt2", "program": "VASP 6.6.1", "in_general": "The crystal is relaxed with density functional theory in VASP, a plane-wave PAW code, using vdW-DF3-opt2, a nonlocal van der Waals functional, with spin. DFT starts from a learned potential's guess (PET-MAD or PET-OMat) where that lies near the starting structure, and from the starting structure too where the guess goes far. A few collinear magnetic orders are tried wherever a moment survives, and the relaxation keeps the starting symmetry unless such an order lowers it. All this is at 0 K, for perfectly ordered crystals, without zero-point energy, spin–orbit coupling or a Hubbard U. VASP gives the energies, forces and stresses, and our own optimiser moves the atoms and the cell, with the stress corrected for the finite cutoff."}, "values": {"volume_Å3_per_atom": 10.94, "density_g_per_cm3": 7.15, "formation_energy_eV_per_atom": -1.764, "band_gap_eV": 0.76, "least_direct_gap_eV": 0.76, "magnetic_order": "none"}, "structure": {"cell": {"a": 6.74}, "sites": [["Zr", "12a", 0.375, 0, 0.25], ["N", "16c", 0.0694, 0.0694, 0.0694]], "relaxed_in": "vdW-DF3-opt2", "starting_structure": "a measured one from the Crystallography Open Database", "before_relaxation": {"space_group": "I-43d", "cell": {"a": 6.74}, "sites": [["Zr", "12a", 0.375, 0, 0.25], ["N", "16c", 0.063, 0.063, 0.063]]}}, "measured": ["Measured at an unlisted temperature: a = 6.740 Å (Zerr et al., Nature Materials, 2003; COD 1533301). That crystal was made under high pressure. The relaxed volume is the same. In the measured cell, the relaxed fractional coordinates put every atom within 0.08 Å of its measured place."], "notes_on_the_results": {"notes": ["Relaxed Zr₃N₄: space group I-43d, 14 atoms in the primitive cell, 10.94 Å³ per atom, 7.15 g/cm³", "Neighbours: Zr has 8 N (4 at 2.23 and 4 at 2.44 Å) and 12 Zr (8 at 3.15 and 4 at 3.77 Å). N has 6 Zr (3 at 2.23 and 3 at 2.44 Å).", "Formation energy: −1.764 eV per atom, from hcp Zr (space group P6_3/mmc) and N₂ molecules.", "Magnetism: no moments survive from a start with parallel spins.", "Band gap (vdW-DF3-opt2): 0.76 eV, direct, at Γ."]}, "run_times": {"this_calculation": ["VASP, vdW-DF3-opt2 single point, 3 runs (14 atoms): from 40 s (3×3×3 k-mesh, spin-polarised, light settings) to 67 s (6×6×6 k-mesh) on 16 vCPUs (AMD EPYC), summing to 2.5 min.", "The learned potential PET-OMat, finite-difference Hessian to precondition DFT's relaxation (14 atoms): 14 s on 4 vCPUs (AMD EPYC).", "VASP, vdW-DF3-opt2 relaxation (14 atoms, 4×4×4 k-mesh, 4 steps): 2.4 min on 16 vCPUs (AMD EPYC).", "VASP, vdW-DF3-opt2 single point with band energies (14 atoms, 5×5×5 k-mesh, bands at 49 k-points): 64 s on 16 vCPUs (AMD EPYC).", "Together these used 98 vCPU-minutes."]}}